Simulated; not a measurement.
{"series": "F (off-centre in a vacancy of Si) paired with another guest in NiSi", "what_changes": "the other guest", "about": "These values are gathered from the members' own records, and the series may have further members that aren't given here. A pair of members is compared in the methods that have both. The methods disagree on it if two put it in opposite orders, each by more than any stated margin, and it's otherwise too close to tell if one is within that margin. Signs are counted likewise. A percentage is null where the mean size is within the margin. Agreement between methods doesn't show that they're right.", "quantities": [{"quantity": "the greatest binding energy among the forms calculated, positive where the two attract, in eV", "methods_and_checks": ["Plane-wave PAW DFT in VASP 6.6.1, at 0 K and with no zero-point energy, in one periodic supercell of the ideal crystal. The learned potential PET-MAD proposed starts, and r²SCAN relaxed them. PBEsol and RPBE are single points on those structures, scaled to each one's own volume, and might themselves prefer others. All three share r²SCAN's corrections for a denser k-mesh and for elastic images. Against five measured pairs of substitutional metals in Cu and Ag, r²SCAN's mean error is 0.03 eV (29%), and it missed our mark on their differences, so close members may be out of order. It binds six measured pairs with interstitial guests in Nb and Ta 8 to 80% too weakly, which met our mark for two interstitials, and missed it for an interstitial with a substitutional guest. Compounds haven't been checked. In three tests in Al and Cu, a larger cell moved r²SCAN's values by 0.001 to 0.08 eV (2 to 60%)."], "members": [{"member": "As (in place of Si)", "note": "r²SCAN's are 3.00 Å apart. Its own record lists doubts.", "r²SCAN": 0.336, "PBEsol": 0.299, "RPBE": 0.296}, {"member": "O (off-centre in a vacancy of Ni)", "note": "r²SCAN's are 2.47 Å apart. Its own record lists doubts.", "r²SCAN": 0.995, "PBEsol": 0.963, "RPBE": 0.952}], "agreement": {"margin": 0.02, "all methods": {"on_each_member's_sign": {"agree": 2, "disagree": 0}, "on_each_pair's_order": {"agree": 1, "disagree": 0}}, "PBEsol against r²SCAN": {"on_each_member's_sign": {"agree": 2, "disagree": 0}, "on_each_pair's_order": {"agree": 1, "disagree": 0}, "mean_difference": -0.0345, "mean_absolute_difference_as_percent_of_the_mean_size": 5.2, "mean_absolute_difference_in_changes_between_members_as_percent_of_their_mean_size": 0.8}, "RPBE against r²SCAN": {"on_each_member's_sign": {"agree": 2, "disagree": 0}, "on_each_pair's_order": {"agree": 1, "disagree": 0}, "mean_difference": -0.0415, "mean_absolute_difference_as_percent_of_the_mean_size": 6.2, "mean_absolute_difference_in_changes_between_members_as_percent_of_their_mean_size": 0.5}}}, {"quantity": "the binding energy of the closest form calculated (r²SCAN's lowest of any within 0.15 Å of the least distance), positive where the two attract, in eV", "methods_and_checks": ["Plane-wave PAW DFT in VASP 6.6.1, at 0 K and with no zero-point energy, in one periodic supercell of the ideal crystal. The learned potential PET-MAD proposed starts, and r²SCAN relaxed them. PBEsol and RPBE are single points on those structures, scaled to each one's own volume, and might themselves prefer others. All three share r²SCAN's corrections for a denser k-mesh and for elastic images. Against five measured pairs of substitutional metals in Cu and Ag, r²SCAN's mean error is 0.03 eV (29%), and it missed our mark on their differences, so close members may be out of order. It binds six measured pairs with interstitial guests in Nb and Ta 8 to 80% too weakly, which met our mark for two interstitials, and missed it for an interstitial with a substitutional guest. Compounds haven't been checked. In three tests in Al and Cu, a larger cell moved r²SCAN's values by 0.001 to 0.08 eV (2 to 60%)."], "members": [{"member": "As (in place of Si)", "note": "r²SCAN's are 2.76 Å apart. Its own record lists doubts.", "r²SCAN": 0.159, "PBEsol": 0.16, "RPBE": 0.157}, {"member": "O (off-centre in a vacancy of Ni)", "note": "r²SCAN's are 2.47 Å apart. Its own record lists doubts.", "r²SCAN": 0.995, "PBEsol": 0.963, "RPBE": 0.952}], "agreement": {"margin": 0.02, "all methods": {"on_each_member's_sign": {"agree": 2, "disagree": 0}, "on_each_pair's_order": {"agree": 1, "disagree": 0}}, "PBEsol against r²SCAN": {"on_each_member's_sign": {"agree": 2, "disagree": 0}, "on_each_pair's_order": {"agree": 1, "disagree": 0}, "mean_difference": -0.0155, "mean_absolute_difference_as_percent_of_the_mean_size": 2.9, "mean_absolute_difference_in_changes_between_members_as_percent_of_their_mean_size": 3.9}, "RPBE against r²SCAN": {"on_each_member's_sign": {"agree": 2, "disagree": 0}, "on_each_pair's_order": {"agree": 1, "disagree": 0}, "mean_difference": -0.0225, "mean_absolute_difference_as_percent_of_the_mean_size": 3.9, "mean_absolute_difference_in_changes_between_members_as_percent_of_their_mean_size": 4.9}}}]}